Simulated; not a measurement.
{"property": "migration barrier of a dopant or an impurity", "host": "Y2O3", "host_structure": "bixbyite", "guest": "C", "defect": "interstitial C", "charge": -2, "unpaired_electrons": 0, "choice_of_charge": "A rough first look in r²SCAN tried the charges +4, +2, 0 and −2. This one was taken as the lowest of those over part of the gap. It needn't be the stable one at a given Fermi level.", "definition": "The highest point of the lowest path that was found on which the guest can travel without end in at least one direction, counted from the defect's lowest form (a form is a relaxed local minimum), at a fixed charge and spin. As for diffusion in equilibrium, the path needn't pass through that form, though a guest that starts there has to get out of it first. The guest may take a host atom's site while that atom stays beside it (within 3.3 Å for the lowest form, unless the path has a lower one, and about 4.7 Å on the way, or 0.3 Å more in the larger cell). It leaves out the energy to form the defect, and any trapping at others.", "method": "Plane-wave PAW DFT in our DFT code, on the host's r²SCAN lattice, with the supercell fixed and all atoms free. Forms were relaxed from many starts and joined by climbing-image elastic bands, in r²SCAN at 420 eV, in 80 sites with one mean-value k-point. The search then went on from its low forms and hops in 320 sites with the Γ point. In all it took 135 relaxations and 83 bands in r²SCAN. r²SCAN's barrier is from single points on the deciding structures, at 520 eV with one mean-value k-point. HSE06's adds to each of those the change from r²SCAN to HSE06 in the 80-site cell, where both relaxed the forms and the bands. HSE06 had no search of its own. The barrier has no spin polarisation. Single points at 420 eV, with the searches' k-points, then tested the lowest form and the highest saddle against r²SCAN's triplet and, if that lay under 2.5 eV above, against a start with opposite spins. Warnings about magnetism can come from those. A charged cell has a uniform background, and no correction, which would nearly cancel in a barrier. There is no zero-point, thermal, spin–orbit or added dispersion term.", "known_errors": "Against measured barriers of interstitials, r²SCAN missed 13 in covalent semiconductors, mostly silicon, by 0.11 eV on average (at worst 0.75 too low); 5 of H, Li and He in TiO₂, SnO₂ and In₂O₃ by 0.42 eV on average (at worst 1.15 too low); and 10 loosely measured ones, most in nitrides, by 0.43 eV on average (at worst 1.15 too low). HSE06 did about as well. None was of a halogen or in HfO₂, ZrO₂ or Al₂O₃, and a measured barrier can include trapping or be along a harder direction. The search can miss a lower form or path. A second one, with other random starts and twice the effort, moved 3 of 97 barriers by over 0.1 eV. VASP, on the same structures, came within 0.02 eV of 18 r²SCAN barriers of closed-shell defects in hosts with a gap, on average, and 0.11 at worst.", "migration_barrier_eV": {"r2SCAN": 1.64, "HSE06": 1.78}, "r2SCAN_barrier_is_for_travel": "along [0 1 0]", "directions": {"about": "These are r²SCAN's as relaxed, and those by extent count from form A. Directions and planes are in the conventional cell, and stand for their equivalents, which together may span more dimensions than one path does. All but the lowest had a lighter search, and so are upper bounds.", "r2SCAN_barriers_by_extent_of_travel_eV": {"along [0 1 0]": 1.64, "in all three dimensions": 1.86}}, "path": {"about": "Structures and energies here are r²SCAN's as relaxed, before the final single points, and energies count from form A. A letter stands for all of a form's copies by symmetry, and a hop may be taken either way. Up to five of the lowest forms are listed, with those on the path. Other atoms than those named may lie well off their sites.", "forms": {"A": {"r2SCAN_energy_eV": 0.0, "is": "C on a site of O, with a displaced O atom 1.5 Å from it. Nearest to the guest are 1 O at 1.47 Å."}, "B": {"r2SCAN_energy_eV": 0.16, "is": "C on a site of O, with a displaced O atom 1.4 Å from it. Nearest to the guest are 1 O at 1.45 Å."}, "C": {"r2SCAN_energy_eV": 0.41, "is": "C 0.4 Å from a site of O, with a displaced O atom 1.6 Å from it. Nearest to the guest are 1 O at 1.55 Å."}, "D": {"r2SCAN_energy_eV": 0.68, "is": "C between the sites. Nearest to the guest are 1 O at 1.55 Å."}, "E": {"r2SCAN_energy_eV": 1.11, "is": "C between the sites. Nearest to the guest are 1 O at 1.54 Å."}}, "hops": [{"hop": 1, "between": ["D", "A"], "largest_moves": "O by 1.5 Å and C by 1.2 Å", "r2SCAN_energies_along_it_eV": [0.68, 1.02, 1.63, 0.65, 0.0]}, {"hop": 2, "between": ["B", "D"], "largest_moves": "O by 1.3 Å and C by 1.2 Å", "r2SCAN_energies_along_it_eV": [0.16, 0.33, 1.15, 1.55, 1.1, 0.68]}, {"hop": 3, "between": ["B", "E"], "largest_moves": "C by 1.4 Å and O by 1.3 Å", "r2SCAN_energies_along_it_eV": [0.16, 0.39, 1.09, 1.31, 1.15, 1.11]}, {"hop": 4, "between": ["E", "E"], "largest_moves": "C by 2.9 Å", "r2SCAN_energies_along_it_eV": [1.11, 1.15, 1.29, 1.64, 1.41, 1.2, 1.14, 1.11], "is_the_highest": true}, {"hop": 5, "between": ["D", "D"], "largest_moves": "C by 0.8 Å", "r2SCAN_energies_along_it_eV": [0.68, 0.81, 1.08, 0.79, 0.68]}], "a_sequence_of_hops_that_repeats": [1, 2, 3, 4, 3, 2, 5, 1], "at_the_highest_saddle": "Nearest to the guest are 2 O at 2.32 Å, 6 Y at 2.53 to 2.57 Å and at least 4 O at 2.71 Å."}, "r2SCAN_as_relaxed_by_sites_in_the_supercell_eV": {"80": 1.63, "320": 1.64, "80, for the larger cell's form and saddle": 1.63}, "structures": {"about": "The cells are the host's r²SCAN ones. The atoms are those within 4.5 Å of the guest, in Å from it, as r²SCAN relaxed them. The saddle needn't lie beside the lowest form.", "space_group": "Ia-3 (206)", "conventional_cell_ang": [[10.609, 0.0, 0.0], [0.0, 10.609, 0.0], [0.0, 0.0, 10.609]], "supercell_ang": [[-10.609, 10.609, 10.609], [10.609, -10.609, 10.609], [10.609, 10.609, -10.609]], "lowest_form": ["C 0.00 0.00 0.00", "O 1.01 -0.85 0.66", "Y -1.52 0.91 -1.25", "Y 0.75 -1.71 -1.36", "Y 1.13 1.02 1.79", "Y -1.45 -1.33 1.34", "O -0.56 -0.43 -2.93", "O -3.00 -0.56 -0.22", "O 2.33 2.07 0.16", "O -0.61 -3.07 0.17", "O -0.20 -0.47 3.13", "O 2.38 -0.55 -2.39", "O -0.21 2.52 -2.40", "O -2.66 2.36 0.21", "O -0.54 2.40 2.60", "O 2.36 -3.01 -0.33", "Y 1.05 0.95 -3.58", "O 2.81 -0.41 2.69", "Y 3.68 0.94 -1.26", "Y 1.40 3.56 -1.25", "O -3.06 -0.07 2.65", "Y 3.58 -1.99 1.31", "O -0.14 -3.38 -2.73", "Y -4.20 0.94 1.01", "Y -1.58 0.98 4.02", "Y -1.58 3.93 1.37", "O 2.68 2.33 -2.75"], "highest_saddle": ["C 0.00 0.00 0.00", "O 1.60 1.18 1.21", "O -1.60 -1.18 -1.21", "Y -2.49 0.42 0.11", "Y 2.49 -0.42 -0.11", "Y 0.04 -2.53 -0.31", "Y -0.04 2.53 0.31", "Y 0.29 -0.09 2.56", "Y -0.29 0.09 -2.56", "O 1.34 -1.32 -1.95", "O -1.34 1.32 1.95", "O 1.36 -1.94 1.32", "O -1.36 1.94 -1.32", "O 3.67 1.24 -1.17", "O -3.67 -1.24 1.17", "O 1.17 3.68 -1.27", "O -1.17 -3.68 1.27", "O 1.28 1.21 -3.71", "O -1.29 -1.21 3.71", "O -1.16 -1.59 -4.03", "O 1.16 1.59 4.03"]}, "warnings_in_any_run_including_those_set_aside": {"cutoff_below_recommended": "The cutoff of 420 eV is below the recommended 500 eV.", "changed_orbitals": "An atom's p, d or f electrons moved to other orbitals or atoms between two SCF runs.", "barrier_in_doubt": "The path is highest at an end point, so it has no barrier, to the accuracy of force_tolerance.", "neb_end_point": "The last end point is at least 0.232 eV higher than another geometry on the same side of the energy maximum, so the barrier from this end point is underestimated.", "neb_electronic_states": "The barrier may be based on energies from two different electronic states.", "lost_moment": "An atom or the cell lost its initial magnetic moment."}, "run_times": ["a first look at one charge, with several r²SCAN relaxations side by side, in our DFT code (81 atoms): 294 s on 16 vCPUs (AMD EPYC).", "a stretch of the search, which is many r²SCAN relaxations and elastic bands, in our DFT code, 4 runs (81 to 321 atoms): 1,395 to 6,722 s each on 16 vCPUs (AMD EPYC).", "r²SCAN single point, in our DFT code, 2 runs (81 atoms): 18 to 32 s each on 16 vCPUs (AMD EPYC).", "r²SCAN single point, at the higher cutoff and on the finer mesh, in our DFT code, 4 runs (321 atoms): 154 to 190 s each on 16 vCPUs (AMD EPYC).", "relaxations in r²SCAN and then in HSE06, in our DFT code, 2 runs (81 atoms): 85 to 131 s each on 16 vCPUs (AMD EPYC, Intel Xeon).", "elastic bands in r²SCAN and then in HSE06, with their ends' relaxations, in our DFT code, 2 runs (81 atoms): 405 to 547 s each on 16 vCPUs (AMD EPYC).", "HSE06 single point, in our DFT code (81 atoms): 74 s on 16 vCPUs (AMD EPYC).", "r²SCAN single points that test a closed shell against spin-polarised states, in our DFT code (321 atoms): 788 s on 16 vCPUs (AMD EPYC).", "r²SCAN and HSE06 single points that test a closed shell against spin-polarised states, in our DFT code, 2 runs (81 atoms): 561 to 627 s each on 16 vCPUs (AMD EPYC)."]}